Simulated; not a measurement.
{"film": "Mo", "face": "Mo(111)", "precursor": "MoOCl4", "co_reactants": ["H2O"], "about": "A calculated cycle of thermal atomic layer deposition (ALD), in growth on one face of the film itself, so it says nothing of nucleation on another material. Its values are calculated, and use a measurement only where they say so. The precursor and the process may never have been tried, and volatility wasn't calculated. * marks an adsorbed species, (g) a gas and (s) a solid. Formulas show which atoms are joined, and no multiple bonds.", "caveat": "In rev-vdW-DF2's tests of this slab with Cl, CO and an adatom, a finer k-mesh than the energies' moved an energy of adsorption by up to 0.03 eV (1.5%), a wider cell (where the site was the same) by 0.010 eV (0.6%), and more held layers by 0.06 eV (3.7%), where the percentages are of those energies' mean size.", "series": ["Thermal ALD on Mo(111) with H2O, in which the metal's precursor changes", "Thermal ALD on Mo(111) from MoOCl4, in which the co-reactant changes", "Thermal ALD from MoOCl4 and H2O, in which the film or its face changes"], "conditions": "MoOCl4 at 10 Pa for 2 s, then H2O at 100 Pa for 10 s, each followed by 5 s in vacuum.", "method": {"slab": "The slab was cut from the crystal at rev-vdW-DF2's lattice (a = 3.149 Å), and is 9.7 Å thick, with its lowest 50% of atoms held. In rev-vdW-DF2 its surface energy is 8% above that of the lowest face that was tried, (110).", "dft": "Plane-wave PAW DFT in our DFT code. Each adsorbed fragment and each step was calculated alone on a slab about 11 to 14 Å wide. Learned potentials proposed poses and paths, and rev-vdW-DF2 gave the structures and the adsorbates' harmonic vibrations. r²SCAN+rVV10, optB88-vdW and RPBE are single points on those. optB88-vdW is close kin to rev-vdW-DF2, so their agreement shows little. RPBE has no dispersion, and can leave a molecule unbound on those structures, which acts as a false barrier to its landing, so its kinetics means little for bulky precursors.", "network": "The steps were listed by rule: the loss of each ligand, the scissions of small fragments, chosen transfers of H and of ligands, and the ways to volatile products. A step outside that list may be faster. A metal complex or silane that any of our cycles doses is taken only in the pose in which it lands, even where a step makes it on the face. Some have a form that is lower by 0.2 to about 2 eV, so such a step can be far too slow.", "rates": "Harmonic transition-state theory, on the adsorbates' own modes less a saddle's lowest, with those under 50 cm⁻¹ raised to that, and ideal gases with their full entropy. There's no tunnelling, and equivalent paths count once. Diffusion and a molecule's landing in its adsorbed state are assumed to have no barrier. An atom joins or leaves a solid, with no barrier, as a bare adatom. On a flat face a lone one usually lies well above the solid, so the last ligand may leave more easily at a real step or island. A metal atom can also do so with one of the face's O, as at a kink, and in a further run with one halogen. Either can give etching, which may or may not be real. Where DFT's layers of a compound film's own elements, or of Al or Zn, gather into islands, atoms also pass straight between those and the solids, which can speed etching as well as growth, though a step's values are a lone adatom's. Other atoms first have to leave theirs.", "simulation": "Our own mean-field rate equations, with 15 sites a nm² and nothing fitted to measurements, ran from the clean face for up to 100 cycles. Residues can go on building up for thousands, so even a growth that isn't marked as still changing may later fall, or stop. By-products never return, one with a metal, Si or B but no C or H leaves no faster than its vapour pressure in that functional allows (where it isn't also a reactant, and the calculated solids and 100 Pa of O2 can make it up; RPBE's is often many powers of ten above the others', and can give false etching), and the face keeps its structure. In a cycle, residues stay on top and block the face, and a solid that their chemical potentials favour is only noted. The precursor was also run by itself, on the steps that all its cycles on this face share, and once more with its metal's carbides, nitrides, oxides and phosphides free to grow and one atomic layer of the film within reach. Any carbon of its own can also become graphite, with no barrier, in a third such run, and in no other. In those three its own O, and its N except on a nitride, are crowded as its other fragments are. No other solid has a surface of its own, so the model can miss the growth of an oxide that ends a real window. The cycles ended sooner only where they repeated exactly, or were very slow to integrate. Any others are marked as still changing if their deposit varied by over 5% plus 0.005 atoms a nm² in the last 30, unless they swing. A swing's mean can depend on the time steps. Bare foreign adatoms that are under 1e-20 a site name no solid, unless the face also holds islands of them, or bare carbon chains.", "crowding": "A fragment's binding weakens as in DFT's layers of it, or of one with the same two or more atoms other than H, and steeply beyond the densest, which a small cell can make too sharp for a large ligand. Any other, and NH3, is raised by the layer's spreading pressure times its van der Waals footprint, and if it's volatile by at most its binding. Any attraction in DFT's layers is left out, unless single atoms gather into islands. A gas with a calculated vapour pressure counts as volatile above 1e-4 Pa, a sharp switch that can itself start or stop the growth. Only this cycle's own layers lend their curves, so another cycle on this face may crowd the same fragment differently. A molecule that may lie on top of the layer takes almost no room, so one that evaporates slowly can pile up past a layer. A metal complex's saddle is raised as its reactants are, and any other by the mean of its two sides. There are no hydrogen bonds between unlike species, so NH3 and H2O are hindered too much. In 5678 of our rev-vdW-DF2 calculations of a fragment or a saddle in a layer of another, made after this rule was chosen, the mean rise was 0.52 eV, and 0.80 eV by this rule, whose mean error was 0.50 eV (77% of the rises' mean size). 40% of those layers were of O, CO, Cl or F, and 75% on pure metals. A full layer can jam, since a step's products need their whole size in it, which can give a false lack of growth. Growth can be very sensitive to those sizes: making one residue 7% smaller cut one cycle's a hundredfold, and giving fragments that differ only in H their own sizes, in place of one, moved some onsets by over 200 K, in several functionals alike. The model also assumes that H crowds only H, that bare metal atoms crowd only each other, that a co-reactant's own O, N, halogen, Si, B, Al or Zn species crowd only each other (but for O beside a halide or oxide precursor), and that all the rest crowd each other. In DFT's layers those groups do crowd each other. The assumption stands in for a real layer's defects and for reactions on top of it, so the groups' amounts can add up to more than a real face holds. One further run has a single group. MoO and MoOH take MoO2's curve, scaled by their footprints."}, "checks_against_measurements": ["This model missed our pass mark against published processes (70% of each outcome right, and temperatures within 50 K, better than guessing their median and 75% in order). So did an earlier version, whose cases guided its changes. It ran at its own doses, on flat faces, and is fitted to no case, but wasn't built blind to any. Growth counted, self-limited or not, at any temperature that the paper tried, unless one foreign solid stayed favoured. The figures are rev-vdW-DF2's. Its new cases are too few for a pass. Of 6 processes that grew the metal, it grew it in 3, but all of those are just old cases with one more dose. In 6 that grew an oxide or a nitride, it grew no metal, but nothing else either. For 7 precursors, its temperatures of decomposition were a mean 219 K from the published ones (42% of the absolute temperature; +162 K with its sign), or 120 K (23%; +40 K) if their carbon can become graphite, against 85 K for guessing their median. Many of the published ones are only upper bounds, and one is disputed. On the old cases, which are no test of the changes, it grew the metal in 19 of the 24 that did (RPBE in 4, and rev-vdW-DF2 in 2 if every adsorbate crowds every other), and wrongly in 3 of the 11 that didn't. It was off by 78 K (16%; +58 K) in 18 lowest reported temperatures of growth, against 47 K for guessing, and by 267 K (50%; +255 K) in 8 of decomposition, or 126 K (24%; +37 K) with graphite, against 86 K. Temperatures outside 50 to 650 °C count as those ends, and without graphite 9 of the 15 precursors didn't decompose below 650 °C. Most of the processes that grew the metal burn the ligands of Ru, Rh or Ir, and none confirms the model's growth from a chloride, or of a silicide or an aluminide.", "The model also missed our pass mark on published processes for Co, Cu, Ni, Pt, W and four nitrides, with no silicide or aluminide among them. They were listed beforehand, but the model was then changed after runs on closely related cycles, and a few weren't calculated. In rev-vdW-DF2 it grew the metal in 13 of 15 that did (7 if every adsorbate crowds every other, and 4 in RPBE), though two of those were only a Cu precursor's own decomposition. The count stayed at 13 until more of nitrogen's steps were added, which made it 14, but that came after these results had been seen, so the gain is no test. It grew the metal in just 2 of 12 more that had been set aside as poorer tests. It grew a conducting nitride in 2 of 10 that did, and only from 450 °C. Of 28 that gave an oxide, another nitride or nothing, it wrongly grew the conductor in 11 (4 with that crowding), and nothing in 14. With O₂ or O₃ as the only co-reactant, all 12 processes of Co, Cu, Ni and W really gave oxides, but it gave the metal in 7. It was off by a mean 122 K (23% of the absolute temperature; +89 K with its sign) in 11 lowest reported temperatures of growth, most of all on the nitrides, against 79 K for guessing their median. In 11 temperatures of decomposition, many only bounds and none on Cu or Ni, it was off by 264 K (51%; +264 K), or 135 K (26%; +84 K) with graphite, against 66 K. Those figures count as 650 °C the 2 that didn't grow below that, and the 7 that didn't decompose (1 with graphite).", "Against the tabulated enthalpies of 26 whole reactions of 12 precursors (halides, carbonyls and RuO₄), for each molecule of precursor, the mean absolute error was 1.57 eV (47% of the mean size) in rev-vdW-DF2, 1.59 (47%) in r²SCAN+rVV10, 1.94 (57%) in optB88-vdW and 1.76 (52%) in RPBE. Every one was too far uphill in every method, so the methods' spread doesn't show this error. VASP repeated three of them in all but RPBE, and was a further 0.05 to 0.36 eV uphill (2% to 13% of the error). In rev-vdW-DF2, 93 differences between them of over 0.3 eV (5.1 on average) were 15% off, and 95% had the right sign. So rev-vdW-DF2 missed our pass mark (0.5 eV and 15%). For 3 that burn two precursors' ligands, the mean absolute error was 5.53 eV (8.9% of the mean size) in rev-vdW-DF2, 4.46 (7.1%) in r²SCAN+rVV10, 5.67 (9.1%) in optB88-vdW and 4.88 (7.8%) in RPBE. So rev-vdW-DF2 missed our pass mark (the same).", "Against 15 barriers of small molecules on Ru, Rh, Ir and NiAl, derived from measurements (three are those of functionals that match molecular beams, one of them RPBE), the mean absolute error was 0.41 eV (46% of the mean size) in rev-vdW-DF2, 0.50 (55%) in r²SCAN+rVV10, 0.35 (39%) in optB88-vdW and 0.16 (18%) in RPBE. On average rev-vdW-DF2 put the 7 from the gas 0.56 eV (77%) too low, the 5 splittings on the surface 0.29 eV (31%) too low and the 3 recombinations 0.28 eV (22%) too high. In rev-vdW-DF2, 29 differences between them of over 0.2 eV (0.87 on average) were 58% off, and 86% had the right sign. So rev-vdW-DF2 missed our pass mark (0.2 eV and 25%, with differences under 50% off and 85% right in sign). RPBE met it. Trends between faces are barely tested. No measured case had a halogen, a precursor or a large ligand, or was on Mo or a silicide.", "Against 9 binding energies of H, O and small molecules on Ru, Rh and Ir, derived from measurements, the mean absolute error was 0.33 eV (29% of the mean size) in rev-vdW-DF2, 0.49 (43%) in r²SCAN+rVV10, 0.33 (29%) in optB88-vdW and 0.29 (25%) in RPBE. In rev-vdW-DF2, all of them were too strong. RPBE's error is mostly that of NH₃ and two alkanes, which it binds too weakly or not at all. In rev-vdW-DF2, 7 differences between them of over 0.2 eV (0.61 on average) were 25% off, and 100% had the right sign. So rev-vdW-DF2 missed our pass mark (0.2 eV and 25%, with differences under 50% off and 85% right in sign). Trends between faces are barely tested. No measured case had a halogen, a precursor or a large ligand, or was on Mo or a compound."], "this_network": {"fragments": 25, "steps": {"with a saddle": 23, "with no saddle on their lowest proposed path": 2, "with an estimated top": 5, "dropped, since a fragment of theirs falls apart by itself": 6, "left out for want of a value": 1}, "layers": 6, "left_out": ["Mo(OH)Cl4* + H* → MoCl4* + H2O*"]}, "how_steps_are_given": "Each functional's list is the reaction energy and the barrier (electronic, in eV), and log10 of the rate constant per second at 200, 300 and 400 °C. All are for the bare face, and count from reactants that lie apart, so crowding changes them. A rate is the constant times each reactant's coverage, and a landing's is for one site at its dose's pressure. The bonds and the prefactor are rev-vdW-DF2's, and the prefactor goes with the electronic barrier at 300 °C. The lists of fastest steps rank only scissions, chosen transfers and desorption, and not additions or most other reverse steps, which may be faster.", "cycle": {"simulation": "rev-vdW-DF2's at 400 °C", "outcome": "no growth of Mo, with solid MoO2 favoured", "route": "A closed route for one unit of film, which doesn't run at any useful rate. It's pieced together from the commonest steps in any of that simulation's cycles, with a preference for taking up a co-reactant and for ordinary by-products.", "net": {"reaction": "MoOCl4(g) + 2 H2O(g) → Mo(s) + 3/2 O2(g) + 4 HCl(g)", "electronic energy, and free energy at 200, 300 and 400 °C with each gas at 1 bar, in eV": {"rev-vdW-DF2": [8.07, 6.12, 5.79, 5.46], "r²SCAN+rVV10": [8.14, 6.19, 5.86, 5.53], "optB88-vdW": [8.31, 6.35, 6.03, 5.7], "RPBE": [7.76, 5.81, 5.48, 5.15]}, "agreement": "The functionals agree on the sign at 300 °C, where they differ by up to 0.55 eV, or 9% of its mean size.", "by_other_methods": {"about": "Enthalpy at 298 K, partly from measurement. The gases and the solid's free atoms are in each method, in Gaussians, with rev-vdW-DF2's vibrations. The atoms condense by their elements' measured enthalpies of sublimation (CRC Handbook, 2000), and a compound forms from its elements in rev-vdW-DF2. It has no spin–orbit coupling, whose lowering of a heavy atom would put deposition further downhill. No rate or simulation uses it. Against the tabulated enthalpies of 12 reductions of gaseous halides and oxides by H₂, the mean absolute error was 0.46 eV (20% of the mean size) in ωB97M-V, 0.55 (23%) in ωB97M(2) and 0.35 (15%) in CCSD(T). So ωB97M-V missed our pass mark (0.5 eV and 15%). On the 26 reactions by which the slabs' methods were checked, the mean absolute error was 0.72 eV (21% of the mean size) in ωB97M-V, 0.85 (25%) in ωB97M(2) and 0.32 (9.4%) in CCSD(T). On the 3 that burn ligands, the mean absolute error was 1.68 eV (2.7% of the mean size) in ωB97M-V, 1.68 (2.7%) in ωB97M(2) and 0.32 (2.1%) in CCSD(T) (on the 1 that gave a value). No scored case had Rh or Ir.", "enthalpy_at_25_°C_eV": {"CCSD(T)": 6.66, "ωB97M-V": 6.16, "ωB97M(2)": 6.97}}}, "doses": [{"dose": "MoOCl4", "sum": "5/6 Mo(s) + MoOCl4(g) → 4/3 MoCl3* + 1/2 MoO2*", "steps": [{"step": "MoOCl4(g) → MoOCl* + 3 Cl*", "note": "No minimum was found for MoOCl4*, whose pieces stand for it.", "rev-vdW-DF2": [-9.1, 0.0, 3.7, 3.7, 3.6], "r²SCAN+rVV10": [-10.07, 0.0, 3.7, 3.7, 3.6], "optB88-vdW": [-9.05, 0.0, 3.7, 3.7, 3.6], "RPBE": [-7.23, 0.0, 3.7, 3.7, 3.6]}, {"step": "MoOCl* → MoO* + Cl*", "rev-vdW-DF2": [0.07, 0.33, 9.3, 10.0, 10.4], "r²SCAN+rVV10": [0.07, 0.37, 8.9, 9.6, 10.1], "optB88-vdW": [0.07, 0.34, 9.3, 9.9, 10.3], "RPBE": [-0.01, 0.3, 9.7, 10.2, 10.6], "bonds_at_the_saddle": "Mo–Cl 3.17 Å", "log10_prefactor": 12.8}, {"step": "MoO* → Mo(s) + O*, as at a kink, with no saddle by assumption", "times": "1/2", "reaction_energy_eV": {"rev-vdW-DF2": -0.01, "r²SCAN+rVV10": -0.02, "optB88-vdW": 0.01, "RPBE": 0.3}}, {"step": "MoO* + O* → MoO2*", "times": "1/2", "rev-vdW-DF2": [-0.47, 0.66, 5.8, 7.1, 7.9], "r²SCAN+rVV10": [-0.54, 0.71, 5.3, 6.6, 7.6], "optB88-vdW": [-0.49, 0.63, 6.2, 7.3, 8.2], "RPBE": [-0.42, 0.51, 7.4, 8.3, 9.0], "bonds_at_the_saddle": "Mo–O 2.90 Å", "log10_prefactor": 12.9}, {"step": "Mo(s) → Mo*", "times": "4/3", "reaction_energy_eV": {"rev-vdW-DF2": 0.21, "r²SCAN+rVV10": 0.24, "optB88-vdW": 0.19, "RPBE": 0.17}}, {"step": "Mo* + Cl* → MoCl*", "times": "4/3", "rev-vdW-DF2": [-0.15, 0.24, 9.7, 10.1, 10.4], "r²SCAN+rVV10": [-0.15, 0.26, 9.4, 9.9, 10.3], "optB88-vdW": [-0.14, 0.25, 9.5, 10.0, 10.3], "RPBE": [-0.24, 0.27, 9.3, 9.8, 10.2], "bonds_at_the_saddle": "Mo–Cl 3.20 Å", "log10_prefactor": 12.2}, {"step": "MoCl* + Cl* → MoCl2*", "times": "4/3", "rev-vdW-DF2": [0.03, 0.26, 9.4, 9.9, 10.3], "r²SCAN+rVV10": [0.07, 0.3, 9.0, 9.5, 9.9], "optB88-vdW": [0.03, 0.27, 9.3, 9.8, 10.2], "RPBE": [-0.03, 0.3, 9.0, 9.5, 9.9], "bonds_at_the_saddle": "Mo–Cl 3.09 Å", "log10_prefactor": 12.2}, {"step": "MoCl2* + Cl* → MoCl3*", "times": "4/3", "rev-vdW-DF2": [0.18, 0.43, 7.7, 8.5, 9.1], "r²SCAN+rVV10": [0.24, 0.51, 6.8, 7.8, 8.4], "optB88-vdW": [0.18, 0.4, 8.1, 8.8, 9.3], "RPBE": [0.14, 0.32, 8.9, 9.5, 9.9], "bonds_at_the_saddle": "Mo–Cl 3.53 Å", "log10_prefactor": 12.3}]}, {"dose": "H2O", "sum": "4/3 MoCl3* + 1/2 MoO2* + 2 H2O(g) → 11/6 Mo(s) + 3/2 O2(g) + 4 HCl(g)", "steps": [{"step": "MoCl3* → MoCl2* + Cl*", "times": "4/3", "rev-vdW-DF2": [-0.18, 0.25, 10.2, 10.7, 11.0], "r²SCAN+rVV10": [-0.24, 0.28, 9.9, 10.4, 10.7], "optB88-vdW": [-0.18, 0.21, 10.5, 10.9, 11.2], "RPBE": [-0.14, 0.18, 10.9, 11.3, 11.5], "bonds_at_the_saddle": "Mo–Cl 3.53 Å", "log10_prefactor": 12.8}, {"step": "H2O(g) → H2O*", "times": "2", "rev-vdW-DF2": [-0.77, 0.0, 5.3, 5.2, 5.2], "r²SCAN+rVV10": [-0.89, 0.0, 5.3, 5.2, 5.2], "optB88-vdW": [-0.77, 0.0, 5.3, 5.2, 5.2], "RPBE": [-0.41, 0.0, 5.3, 5.2, 5.2]}, {"step": "MoO2* → MoO* + O*", "times": "11/6", "rev-vdW-DF2": [0.47, 1.13, 1.3, 3.4, 4.8], "r²SCAN+rVV10": [0.54, 1.25, 0.0, 2.3, 3.9], "optB88-vdW": [0.49, 1.12, 1.4, 3.5, 4.9], "RPBE": [0.42, 0.93, 3.4, 5.1, 6.3], "bonds_at_the_saddle": "Mo–O 2.90 Å", "log10_prefactor": 13.3}, {"step": "MoO* → Mo(s) + O*, as at a kink, with no saddle by assumption", "times": "11/6", "values": "as above"}, {"step": "MoCl2* + O* → MoOCl2*", "times": "4/3", "rev-vdW-DF2": [-0.01, 0.66, 6.0, 7.3, 8.1], "r²SCAN+rVV10": [-0.04, 0.74, 5.1, 6.5, 7.5], "optB88-vdW": [-0.02, 0.6, 6.6, 7.8, 8.6], "RPBE": [-0.08, 0.28, 10.1, 10.6, 11.0], "bonds_at_the_saddle": "Mo–O 3.52 Å", "log10_prefactor": 13.0}, {"step": "MoOCl2* → MoOCl* + Cl*", "times": "4/3", "rev-vdW-DF2": [-0.14, 0.28, 9.8, 10.4, 10.7], "r²SCAN+rVV10": [-0.17, 0.32, 9.3, 9.9, 10.4], "optB88-vdW": [-0.15, 0.28, 9.8, 10.3, 10.7], "RPBE": [-0.1, 0.25, 10.1, 10.6, 10.9], "bonds_at_the_saddle": "Mo–Cl 2.92 Å", "log10_prefactor": 12.8}, {"step": "MoOCl* + O* → MoO2Cl*", "times": "4/3", "rev-vdW-DF2": [-0.34, 0.59, 6.6, 7.7, 8.5], "r²SCAN+rVV10": [-0.4, 0.68, 5.7, 7.0, 7.9], "optB88-vdW": [-0.35, 0.54, 7.2, 8.2, 8.9], "RPBE": [-0.42, 0.22, 10.6, 11.1, 11.4], "bonds_at_the_saddle": "Mo–O 3.33 Å", "log10_prefactor": 13.0}, {"step": "MoO2Cl* → MoO2* + Cl*", "times": "4/3", "rev-vdW-DF2": [-0.06, 0.26, 10.3, 10.8, 11.1], "r²SCAN+rVV10": [-0.07, 0.32, 9.7, 10.2, 10.7], "optB88-vdW": [-0.07, 0.22, 10.6, 11.1, 11.4], "RPBE": [-0.01, 0.18, 11.1, 11.4, 11.7], "bonds_at_the_saddle": "Mo–Cl 3.59 Å", "log10_prefactor": 13.0}, {"step": "H2O* + O* → 2 OH*", "times": "2", "rev-vdW-DF2": [-0.44, 0.0, 13.0, 13.1, 13.1], "r²SCAN+rVV10": [-0.56, 0.0, 13.0, 13.1, 13.1], "optB88-vdW": [-0.51, 0.0, 13.0, 13.1, 13.1], "RPBE": [-0.54, 0.0, 13.0, 13.1, 13.1], "bonds_at_the_saddle": "O–H 1.13 Å, H–O 1.32 Å", "log10_prefactor": 13.1}, {"step": "OH* → H* + O*", "times": "4", "rev-vdW-DF2": [-0.62, 0.87, 5.6, 7.0, 7.9], "r²SCAN+rVV10": [-0.64, 0.98, 4.5, 6.0, 7.1], "optB88-vdW": [-0.6, 0.94, 4.9, 6.4, 7.4], "RPBE": [-0.4, 1.01, 4.2, 5.7, 6.9], "bonds_at_the_saddle": "O–H 1.35 Å", "log10_prefactor": 14.6}, {"step": "Cl* + H* → HCl(g)", "times": "4", "note": "No minimum was found for HCl*, whose pieces stand for it.", "rev-vdW-DF2": [2.69, 2.69, -13.6, -8.6, -5.2], "r²SCAN+rVV10": [3.01, 3.01, -17.0, -11.4, -7.6], "optB88-vdW": [2.73, 2.73, -14.0, -9.0, -5.5], "RPBE": [2.17, 2.17, -8.0, -4.0, -1.3], "log10_prefactor": 15.0}, {"step": "2 O* → O2(g)", "times": "3/2", "note": "No minimum was found for O2*, whose pieces stand for it.", "rev-vdW-DF2": [7.51, 7.51, -62.7, -48.8, -39.1], "r²SCAN+rVV10": [7.72, 7.72, -64.9, -50.7, -40.7], "optB88-vdW": [7.55, 7.55, -63.1, -49.2, -39.4], "RPBE": [6.36, 6.36, -50.4, -38.7, -30.5], "log10_prefactor": 17.2}]}]}, "competing_reactions": {"fastest_steps_of_each_reactant_and_ligand": {"H2O*": [{"step": "H2O* + O* → 2 OH*", "values": "as above"}, {"step": "H2O* → OH* + H*", "rev-vdW-DF2": [-1.06, 0.47, 9.2, 9.8, 10.2], "r²SCAN+rVV10": [-1.2, 0.54, 8.5, 9.2, 9.7], "optB88-vdW": [-1.12, 0.47, 9.2, 9.8, 10.2], "RPBE": [-0.94, 0.56, 8.2, 8.9, 9.5], "bonds_at_the_saddle": "O–H 1.32 Å", "log10_prefactor": 13.9}, {"step": "H2O* → H2O(g)", "rev-vdW-DF2": [0.77, 0.77, 7.4, 8.6, 9.5], "r²SCAN+rVV10": [0.89, 0.89, 6.1, 7.6, 8.6], "optB88-vdW": [0.77, 0.77, 7.4, 8.7, 9.5], "RPBE": [0.41, 0.41, 11.2, 11.8, 12.2], "log10_prefactor": 15.4}]}, "the_precursor_alone": {"about": "One dose and purge of the precursor on the clean face at 400 °C, in rev-vdW-DF2's simulation.", "gases_given_off_less_taken_up_per_nm2": {"MoOCl4(g)": -40, "MoCl4(g)": 26, "MoO2Cl2(g)": 18, "MoOCl3(g)": 3.3, "Cl2(g)": 0.011}, "left_on_each_nm2": {"Cl*": 2.2, "MoCl3*": 2.2, "Mo*": 0.97}, "doubt": "For its gases to leave at 400 °C, the model's crowding has to weaken their binding: MoCl4's by at least 3.0 eV, MoO2Cl2's by at least 3.5 eV and MoOCl3's by at least 4.7 eV. On a real face they may stay, or react in another way.", "one_of_its_routes": "1/4 Mo(s) + MoOCl4(g) → 3/4 MoCl4(g) + 1/2 MoO2Cl2(g)", "steps": [{"step": "MoOCl4(g) → MoOCl* + 3 Cl*", "values": "as above"}, {"step": "MoOCl* + Cl* → MoOCl2*", "rev-vdW-DF2": [0.14, 0.41, 7.7, 8.5, 9.0], "r²SCAN+rVV10": [0.17, 0.49, 6.9, 7.8, 8.5], "optB88-vdW": [0.15, 0.43, 7.5, 8.3, 8.9], "RPBE": [0.1, 0.35, 8.4, 9.0, 9.5], "bonds_at_the_saddle": "Mo–Cl 2.92 Å", "log10_prefactor": 12.1}, {"step": "MoOCl2* → MoCl2* + O*", "times": "1/2", "rev-vdW-DF2": [0.01, 0.66, 6.3, 7.6, 8.4], "r²SCAN+rVV10": [0.04, 0.78, 5.0, 6.5, 7.5], "optB88-vdW": [0.02, 0.62, 6.8, 8.0, 8.8], "RPBE": [0.08, 0.35, 9.6, 10.3, 10.7], "bonds_at_the_saddle": "Mo–O 3.52 Å", "log10_prefactor": 13.4}, {"step": "MoOCl2* + O* → MoO2Cl2*", "times": "1/2", "rev-vdW-DF2": [0.16, 0.72, 5.1, 6.4, 7.3], "r²SCAN+rVV10": [0.16, 0.8, 4.3, 5.7, 6.8], "optB88-vdW": [0.18, 0.69, 5.4, 6.7, 7.6], "RPBE": [0.22, 0.6, 6.4, 7.5, 8.3], "bonds_at_the_saddle": "Mo–O 2.74 Å", "log10_prefactor": 12.8}, {"step": "MoO2Cl2* → MoO2Cl2(g)", "times": "1/2", "rev-vdW-DF2": [6.17, 6.17, -46.4, -35.1, -27.2], "r²SCAN+rVV10": [6.83, 6.83, -53.4, -40.9, -32.1], "optB88-vdW": [6.05, 6.05, -45.2, -34.1, -26.3], "RPBE": [4.25, 4.25, -26.0, -18.3, -12.8], "log10_prefactor": 19.1}, {"step": "MoCl2* + 2 Cl* → MoCl4*, with no saddle by assumption", "times": "3/4", "note": "Many starts of MoCl4* fell apart as they relaxed on the learned potential PET-MAD, so the simulation lets it split and rejoin with no saddle, beside any path that has one. DFT didn't test that.", "reaction_energy_eV": {"rev-vdW-DF2": 2.3, "r²SCAN+rVV10": 2.51, "optB88-vdW": 2.18, "RPBE": 2.43}}, {"step": "MoCl4* → MoCl4(g)", "times": "3/4", "rev-vdW-DF2": [5.66, 5.66, -41.3, -31.0, -23.8], "r²SCAN+rVV10": [5.83, 5.83, -43.1, -32.5, -25.1], "optB88-vdW": [5.66, 5.66, -41.3, -31.0, -23.8], "RPBE": [3.8, 3.8, -21.5, -14.7, -9.9], "log10_prefactor": 18.7}, {"step": "Mo(s) → Mo*", "times": "1/4", "values": "as above"}, {"step": "Mo* + Cl* → MoCl*", "times": "1/4", "values": "as above"}, {"step": "MoCl* + Cl* → MoCl2*", "times": "1/4", "values": "as above"}]}, "by_thermodynamics": {"about": "Each reactant's most favourable overall reaction by itself or with the film, whatever its rate, among the calculated solids and this network's gases, by rev-vdW-DF2's free energy at 300 °C.", "MoOCl4": {"reaction": "3/2 Mo(s) + MoOCl4(g) → 2 MoCl2(s) + 1/2 MoO2(s)", "electronic energy, and free energy at 200, 300 and 400 °C with each gas at 1 bar, in eV": {"rev-vdW-DF2": [-2.94, -1.76, -1.53, -1.3], "r²SCAN+rVV10": [-3.42, -2.24, -2.01, -1.78], "optB88-vdW": [-3.24, -2.06, -1.83, -1.6], "RPBE": [-1.34, -0.16, 0.08, 0.31]}, "agreement": "The functionals disagree on the sign at 300 °C, where they differ by up to 2.09 eV, or 153% of its mean size."}, "H2O": {"reaction": "1/2 Mo(s) + H2O(g) → 1/2 MoO2(s) + H2(g)", "electronic energy, and free energy at 200, 300 and 400 °C with each gas at 1 bar, in eV": {"rev-vdW-DF2": [-0.71, -0.67, -0.63, -0.59], "r²SCAN+rVV10": [-0.76, -0.72, -0.67, -0.63], "optB88-vdW": [-0.9, -0.86, -0.81, -0.77], "RPBE": [-0.23, -0.19, -0.15, -0.11]}, "agreement": "The functionals agree on the sign at 300 °C, where they differ by up to 0.66 eV, or 117% of its mean size."}}, "decomposition_in_the_gas": {"method": "Single points in Gaussian bases in our DFT code, on PBE0-D3(BJ) structures, for the single steps that a search with the learned potential OrbMol-v2 found likeliest. Saddles have transition-state theory's rates, and bonds that break without one a ceiling, from rejoining at every collision. The rates are for 10 Pa of the vapour in 100 Pa of N2, and are forward ones alone, so less is lost where the products rejoin. Surfaces, chains and routes of several steps aren't counted, and can be far faster. Against 5 measured rates of silanes' and aluminium alkyls' eliminations at high pressure, the rates were off by a mean factor of 18.1 in ωB97M-V, 19.8 in PBE0-D3(BJ) and 86.0 in r²SCAN-D4. As free-energy barriers, in ωB97M-V, 8 differences between them of over 0.2 eV (0.68 on average) were 29% off, and 100% had the right sign. So ωB97M-V missed our pass mark (tenfold, with differences under 50% off and 85% right in sign). No transition metal's rate was checked, nor the slowing at low pressure. These rates aren't in the simulation.", "MoOCl4": {"fastest_at_400_°C": "MoOCl4 → MoOCl3 + Cl", "log10 of a ceiling on the calculated channels' forward rate per second at 200, 300 and 400 °C": {"ωB97M-V": [-3.8, -0.9, 1.0], "PBE0-D3(BJ)": [-5.6, -2.3, -0.1], "r²SCAN-D4": [-8.2, -4.3, -1.8], "ωB97M(2)": [-5.7, -2.4, -0.2], "CCSD(T)": [-4.7, -1.6, 0.4]}}, "H2O": {"fastest_at_400_°C": "H2O → OH + H", "log10 of a ceiling on the calculated channels' forward rate per second at 200, 300 and 400 °C": {"ωB97M-V": [-45.4, -36.0, -29.4], "PBE0-D3(BJ)": [-44.1, -35.0, -28.5], "r²SCAN-D4": [-44.1, -34.9, -28.5], "ωB97M(2)": [-45.7, -36.3, -29.6], "CCSD(T)": [-45.7, -36.3, -29.6]}}}}, "simulated_growth": {"about": "Simulated every 25 °C. Growth is the metal's atoms a nm² in the last cycle, and counts from 0.15. It's unlimited, as in chemical vapour deposition, if it's over 30 or if a dose of the precursor by itself still deposits over a quarter as much after 200 to 1,900 s of it, on the shared steps, which lack any traps or routes that this cycle's add. That deposit may then still be changing, by tenfold or more. What one reactant deposits otherwise is named at about that share, and etching is a net loss of the metal. Such rates assume an endless supply of gas. Self-limited growth needn't be saturated, since the cycle may clear the residues that stop a reactant by itself. A window is where growth is self-limited, the metal's share of the deposit is within 9 at.% of the film's, the precursor doesn't go on depositing with its residues, and no foreign solid is named. One is named only if it's favoured at the end of every dose (in unlimited growth, of the precursor's), among the elements and the incomplete set of compounds, nearly all binary, that were calculated. The face also has to hold over one atom a nm² of each of its foreign elements, even if only in whole ligands, so a solid may be favoured within a window too. Of several, the one that gains most for each of its atoms is named, though another may be more stable. All four functionals put every checked deposition from a halide, a carbonyl or RuO4 too far uphill, by about half of its enthalpy's mean size, so a lack of growth, or etching, may be false even where they agree.", "doubt": "MoO3 leaves as fast as its vapour pressure in the model allows at 625 to 650 °C in rev-vdW-DF2. That rate is an upper bound, and the pressure can be several powers of ten off, so any etching, onset or end of growth there is unsure. Up to 400 °C the film is etched as MoO2Cl2 in only some functionals (175 °C in rev-vdW-DF2; 225 °C in optB88-vdW), so that may be their error. Up to 400 °C the film is etched as MoCl4 in only some functionals (200 °C in optB88-vdW; 150 to 400 °C in RPBE), so that may be their error. In rev-vdW-DF2 at 175 to 650 °C the cycles leave over 1.5 units of adsorbed oxide on each nm². Its crowding is from DFT's layers, which from 5 or 6 units a nm² are two storeys of linked oxide, so a real face may go on oxidising. Those curves are unsure among O*, and any oxyhalides keep their footprints. Near or below the simulated amounts of Cl*, DFT's layers rebuild the face or react, so their saturation is unsure, and a real face may go on reacting.", "rev-vdW-DF2": {"outcomes": {"50 to 150 °C": "no growth of Mo, with solid MoCl2 favoured", "175 °C": "etching, with solid MoO2 favoured", "200 to 625 °C": "no growth of Mo, with solid MoO2 favoured", "650 °C": "etching, with solid MoO2 favoured"}, "°C": [100, 150, 200, 250, 300, 350, 400], "Mo in a cycle": [0, 0, 0, 0, 0, 0, 0], "Mo from the precursor alone": [0, 0, 0, 0, -0.023, -2.9, -9.8], "at_400_°C_where_the_cycles_give_no_growth": {"left_on_each_nm2": {"O*": 8.8, "MoO2*": 6.8, "Mo*": 0.97}, "most_limiting_step": "The face is still slowly filling with O, of which the doses remove less than they bring."}}, "r²SCAN+rVV10": {"outcomes": {"50 to 175 °C": "no growth of Mo, with solid MoCl2 favoured", "200 to 650 °C": "no growth of Mo, with solid MoO2 favoured"}, "°C": [100, 150, 200, 250, 300, 350, 400], "Mo in a cycle": [0, 0, 0, 0, 0, 0, 0], "Mo from the precursor alone": [0, 0, 0, 0, 0, -0.024, -3.1], "at_400_°C_where_the_cycles_give_no_growth": {"left_on_each_nm2": {"O*": 9.5, "MoO2*": 6.5, "Mo*": 0.56}, "most_limiting_step": "The face is still slowly filling with O, of which the doses remove less than they bring."}}, "optB88-vdW": {"outcomes": {"50 °C": "no growth of Mo, with solid MoO2 favoured", "75 to 175 °C": "no growth of Mo, with solid MoCl2 favoured", "200 to 225 °C": "etching", "250 to 650 °C": "no growth of Mo, with solid MoO2 favoured"}, "°C": [100, 150, 200, 250, 300, 350, 400], "Mo in a cycle": [0, 0, -2.7, 0, 0, 0, 0], "Mo from the precursor alone": [0, 0, 0, 0, -0.074, -2.9, -28], "at_400_°C_where_the_cycles_give_no_growth": {"left_on_each_nm2": {"O*": 9.6, "MoO2*": 6.4, "Mo*": 1.2}, "most_limiting_step": "The face is still slowly filling with O, of which the doses remove less than they bring."}}, "RPBE": {"outcomes": {"50 to 100 °C": "no growth of Mo, with solid MoCl2 favoured", "125 °C": "no growth of Mo", "150 to 650 °C": "etching"}, "°C": [100, 150, 200, 250, 300, 350, 400], "Mo in a cycle": [0, -2.4, -3.1, -8.4, -98, -990, -5100], "Mo from the precursor alone": [0, -0.11, -2.3, -7.5, -95, -990, -5100], "at_125_°C_where_the_cycles_give_no_growth": {"left_on_each_nm2": {"Cl*": 7.2, "Mo*": 0.25, "MoCl3*": 0.11}}}, "rev-vdW-DF2, if every adsorbate crowds every other": {"50 to 300 °C": "no growth of Mo, with solid MoCl2 favoured", "325 to 425 °C": "etching", "450 to 625 °C": "no growth of Mo, with solid MoO2 favoured", "650 °C": "etching, with solid MoO2 favoured"}, "rev-vdW-DF2, if a metal atom can join or leave the film with one halogen, as at a kink": {"50 to 150 °C": "no growth of Mo, with solid MoCl2 favoured", "175 °C": "etching, with solid MoO2 favoured", "200 °C": "etching", "225 to 625 °C": "no growth of Mo, with solid MoO2 favoured", "650 °C": "etching, with solid MoO2 favoured"}}, "one_simulated_cycle": {"about": "Cycle 100 of rev-vdW-DF2's simulation at 400 °C, on each nm². Only the largest amounts are given.", "doses": [{"dose": "MoOCl4", "gases_given_off_less_taken_up": {}, "left_after_its_purge": {"O*": 8.8, "MoO2*": 6.8, "Mo*": 0.97}}, {"dose": "H2O", "gases_given_off_less_taken_up": {}, "left_after_its_purge": {"O*": 8.8, "MoO2*": 6.8, "Mo*": 0.97}}]}, "simulated_window_up_to_400_°C": {"rev-vdW-DF2": "none", "r²SCAN+rVV10": "none", "optB88-vdW": "none", "RPBE": "none", "agreement": "No functional has one.", "rev-vdW-DF2, if every adsorbate crowds every other": "none", "rev-vdW-DF2, if the steps whose tops weren't found have no barrier": "none", "rev-vdW-DF2, if a metal atom can join or leave the film with one halogen, as at a kink": "none"}}